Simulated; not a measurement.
{"formula": "YBe2B4O8(BO3)", "space_group": "Pna2_1", "property": "elastic stiffness", "method": {"name": "r²SCAN, from the stresses under strains of about 1% with the atoms relaxed, at 0 K", "program": "dft", "known_error": "In our tests of r²SCAN on semiconductors and insulators without moments, the bulk modulus was typically 6% from the measured one (167 crystals), and the shear modulus 4%, mostly too high (57)."}, "notes": ["The constants are the independent ones, in Voigt's notation, with x along a and y in the plane of a and b.", "The first three moduli are a polycrystal's, as Hill's means of Reuss's and Voigt's bounds, and they give the sound speeds and the Debye temperature. The hydrostatic bulk modulus is a single crystal's, in the limit of zero pressure. The minimum conductivity is Cahill's estimate of what vibrations alone would carry in the same solid fully disordered, at high temperature, and isn't the crystal's.", "An elastically stable crystal can still have unstable vibrations.", "The remaining notes are on the crystal's structure and ground state.", "The gap in r²SCAN is typically 20 to 30% too narrow, by our tests."], "structure": {"cell": {"a": 25.601, "b": 4.331, "c": 6.664}, "sites": [["Y", "4a", 0.0805, 0.1363, -0.0005], ["Be", "4a", 0.2067, 0.3364, 0.1381], ["Be", "4a", 0.2092, 0.8339, 0.9144], ["B", "4a", 0.002, 0.4634, 0.4078], ["B", "4a", 0.0566, 0.9754, 0.4282], ["B", "4a", 0.1292, 0.8552, 0.658], ["B", "4a", 0.1303, 0.6268, 0.3273], ["B", "4a", 0.2483, 0.8219, 0.2789], ["O", "4a", 0.0094, 0.78, 0.4399], ["O", "4a", 0.0429, 0.2785, 0.3472], ["O", "4a", 0.0474, 0.6296, 0.9399], ["O", "4a", 0.0827, 0.0083, 0.6217], ["O", "4a", 0.0924, 0.8441, 0.2797], ["O", "4a", 0.146, 0.4211, 0.1882], ["O", "4a", 0.1502, 0.6493, 0.5213], ["O", "4a", 0.1504, 0.9158, 0.8399], ["O", "4a", 0.2166, 0.9711, 0.1437], ["O", "4a", 0.2204, 0.4721, 0.9125], ["O", "4a", 0.248, 0.5069, 0.28]], "relaxed_in": "r²SCAN", "starting_structure": "a measured one from the Crystallography Open Database"}, "values": {"bulk_modulus_GPa": 116, "shear_modulus_GPa": 60.8, "young_modulus_GPa": 155, "poisson_ratio": 0.28, "elastically_stable": true, "elastic_constants_GPa": {"C11": 188, "C12": 73.0, "C13": 86.8, "C22": 266, "C23": 52.9, "C33": 171, "C44": 62.5, "C55": 52.9, "C66": 59.7}, "density_g_per_cm3": 3.03, "hydrostatic_bulk_modulus_GPa": 114, "bulk_modulus_bounds_GPa": [114, 117], "shear_modulus_bounds_GPa": [59.2, 62.5], "universal_anisotropy_index": 0.3, "bulk_over_shear_modulus": 1.9, "young_moduli_along_x_y_z_GPa": [135, 235, 129], "linear_compressibilities_along_x_y_z_per_TPa": [2.7, 2.27, 3.78], "longitudinal_sound_speed_km_per_s": 8.06, "transverse_sound_speed_km_per_s": 4.48, "mean_sound_speed_km_per_s": 4.99, "debye_temperature_K": 696, "minimum_lattice_thermal_conductivity_W_per_m_K": 2.1}, "ground_state": {"method": "r²SCAN", "program": "dft", "energy_above_hull_meV_per_atom": 0, "magnetic_order": "none"}, "run_times": {"this_property": ["r²SCAN relaxation in a fixed cell for the elastic constants, 6 runs (76 atoms, 30 k-points): from 38 s to 2.2 min (both of those: 6 steps) on 16 vCPUs, summing to 8.4 min.", "r²SCAN relaxation in a fixed cell for the elastic constants (76 atoms, 30 k-points, 4 steps): 5 s on one H100 GPU.", "Together these used 2.3 vCPU-hours and 5 s of an H100."]}}